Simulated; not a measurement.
{"subject": "Diffusion of one Ni adatom on Si(100)-(2×1), with one H on each dimer atom", "series": ["Adatoms on Si(100)-(2×1), with one H on each dimer atom, in which the adatom changes"], "substrate": "The cell has H₂₄Si₅₆ and one adatom, in 10.87 × 10.87 Å at 90°, and is 25.8 Å high. The slab was cut from the bulk crystal, with 7 atomic layers and an H-capped back. The lowest 2 layers and their H are held. Its lattice constants are r²SCAN+rVV10's. This is the flat monohydride, whereas a wafer that was last cleaned in HF is rougher and richer in H. The clean slab was relaxed in each semilocal method, also from one random shake, which found nothing lower by over 0.02 eV.", "method": {"r²SCAN+rVV10": "Plane-wave PAW in the DFT code, with a cutoff of 510 eV (the middle of a smooth one), 2 × 2 k-points shifted off Γ, Gaussian smearing of 0.01 eV extrapolated to zero, and a dipole correction. Spin is collinear, with a free moment. Each site and saddle is converged to 0.03 eV/Å on DFT's own forces, and each saddle's DFT curvature along its path is negative or nearly zero, unless a doubt says otherwise. Forces had an SCF tolerance of 1e-6 eV an atom, which is looser than the default. Each energy had the default, and the program's search for lower electronic states.", "rev-vdW-DF2": "Converged in the same way in the same cell, with a cutoff of 510 eV. r²SCAN+rVV10's points didn't give its barriers, so it had a search of its own, from those paths.", "PBEsol": "Converged in the same way in the same cell, with a cutoff of 510 eV. Its points began at r²SCAN+rVV10's, and it had no search of its own for other sites or paths.", "HSE06+D3(BJ)": "Single points on r²SCAN+rVV10's structures, at 510 eV, with the search for lower electronic states. D3 has its published weights, under which its coefficients can jump along a path, so the barriers are HSE06's without it. Only each route's highest saddle was repeated.", "search": "The learned potential PET-OMat-S v1.0.0 and then PET-OMAD-S v1.0.0, corrected to this case's 81 r²SCAN+rVV10 points, proposed the structures. From 15 unlike places it found 10 sites and traced 13 paths between sites. Exchange with the surface's atoms isn't covered. Every energy here is DFT's, but which sites a saddle joins, and the stability of each point in other directions, rest on that corrected potential. Two uncorrected potentials also relaxed starts on and between the surface's caps. DFT tried 2 proposals of theirs, which gave no site under the lowest until then. Its last rounds also let routes stop at minima beneath the surface that lie above the lowest site, and those then count among its sites.", "left_out": "The energies have no zero-point or thermal part, and no spin–orbit coupling. The cell is neutral, and the surface has no defects but those named."}, "known_errors": ["Against 87 measured barriers on flat faces, mostly of metals, r²SCAN+rVV10's median error is 26% (0.08 eV), more often too high than too low, which misses our mark of 20%. Between cases that share an adatom or a substrate and differ by over 0.1 eV, it has the right order in 169 of 186 pairs, with a mean error of 47% of the mean difference. The measurements have errors too, and those of different laboratories sometimes differ severalfold. Only 9 of them aren't on metals (Ge(001), Si(001), TiO2(110), graphene), and there the median error is 31% (0.09 eV), or 26% in PBEsol.", "Against 26 measured adsorption energies of metal atoms, nearly all on metals, r²SCAN+rVV10's median error is 26% (0.53 eV; always guessing the measured median gives 15%), and it binds too strongly in 21. That misses our mark of 10%.", "A harder search from other starts, begun on another potential, was made for 19 random cases of this sort (4 slower ones, on the less symmetric faces above all, had not ended, and may do worse). It changed 1 of 18 barriers by over 0.03 eV (+0.12 eV), and 3 more had a value in only one of the searches. Rearranged structures are only met by chance, and it met one over 0.1 eV below the usual search's lowest in 4 of those cases. In one its lowest site was 0.1 eV (3%) lower.", "Thicker or wider slabs of this sort weren't tried with an adatom."], "meanings": "An adsorption energy is from the clean slab and the free atom, and is negative where the atom binds. A barrier for hopping is the highest saddle on the lowest route that was found from the adatom's lowest site to a copy of it, less that site's energy. A structure counts as rearranged, and not as a site, if an atom of the slab has left its place, or if the adatom lies over 2 Å below where it would touch the slab from above (by covalent radii). Hydrogen isn't counted in that height, and at a site the hydrogens may have turned, and one may have left its atom, by up to 4.2 Å.", "doubts": ["Some of these results are doubtful; see the notes after them."], "energies_eV": {"barrier for hopping, in the easiest direction": {"r²SCAN+rVV10": 0.745, "rev-vdW-DF2": 0.589, "PBEsol": 0.795, "HSE06": 0.691}, "adsorption energy": {"r²SCAN+rVV10": -4.134, "rev-vdW-DF2": -4.104, "PBEsol": -5.031, "HSE06+D3(BJ)": -3.073}, "adsorption energy in a structure with a surface bond to H opened": {"r²SCAN+rVV10": -1.452}, "adsorption energy in the rearranged structure": {"r²SCAN+rVV10": -4.179}}, "agreement_between_methods": ["The barrier for hopping spans 0.206 eV among these 4 methods, or 29% of their mean size.", "The adsorption energy spans 1.958 eV among these 4 methods, or 48% of their mean size.", "They agree on the sign of each energy that more than one of them gives."], "routes_in_r²SCAN+rVV10": {"barrier for hopping, in the easiest direction": "Routes of this height span the whole plane. On the corrected potential one of them has 3 moves, of 2.1, 0.4 and 2.1 Å, and advances by (2.7, 2.7) Å. It stops at a minimum beneath the surface. "}, "sites_and_saddles_in_r²SCAN+rVV10": {"lowest site": {"nearest_neighbours_A": "2 Si at 2.18, 1 Si at 2.28, 4 Si at 2.33", "height_over_the_clean_slab's_outermost_atom_A": -1.8, "most_displaced_atom_of_the_slab": "Si, by 0.20 Å", "adatom's_Bader_charge_e": -0.64, "adatom's_Hirshfeld_moment_muB": 0.0, "highest_filled_and_lowest_empty_level_at_the_sampled_k_points_from_the_vacuum_eV": {"r²SCAN+rVV10": [-4.94, -3.58], "HSE06+D3(BJ)": [-5.18, -3.37]}, "atoms_around_the_adatom_A": "Ni 0.00 0.00 0.00; Si -1.43 1.42 -0.82; Si 1.42 -1.43 -0.82; Si 0.00 0.00 -2.28; Si 0.43 2.24 0.48; Si 2.24 0.43 0.48; Si -2.24 -0.44 0.48; Si -0.43 -2.24 0.48; H -0.10 -2.71 1.85; H -2.71 -0.10 1.85; H 2.71 0.10 1.85; H 0.10 2.71 1.85; Si 1.35 1.35 -3.60; Si -1.35 -1.35 -3.60"}, "saddle of the hop": {"energy_over_the_lowest_site_eV": 0.745, "place": "beneath the surface", "nearest_neighbours_A": "2 Si at 2.15, 1 Si at 2.17, 1 Si at 2.26, 1 Si at 2.27", "height_over_the_clean_slab's_outermost_atom_A": -2.17, "most_displaced_atom_of_the_slab": "Si, by 0.50 Å", "adatom's_Bader_charge_e": -0.82, "adatom's_Hirshfeld_moment_muB": 0.0, "highest_filled_and_lowest_empty_level_at_the_sampled_k_points_from_the_vacuum_eV": {"r²SCAN+rVV10": [-5.17, -3.63], "HSE06+D3(BJ)": [-5.47, -3.44]}, "adatom's_rough_share_of_the_motion_along_the_path": 0.87, "atoms_around_the_adatom_A": "Ni 0.00 0.00 0.00; Si 1.87 -0.49 0.95; Si -0.50 1.87 0.95; Si -0.70 -0.71 -1.92; Si -2.14 0.68 -0.31; Si 0.68 -2.14 -0.31; Si -2.95 -1.23 0.81; Si -1.23 -2.95 0.81; Si 1.96 1.96 -1.85; H 2.24 -0.74 2.37; H -0.74 2.25 2.36; Si 0.65 0.64 -3.25; Si 0.70 3.35 -0.41; Si 3.35 0.70 -0.41; H -3.34 -0.94 2.22; H -0.94 -3.34 2.22"}, "other site 1, beneath the surface": {"energy_over_the_lowest_site_eV": 0.055, "place": "beneath the surface", "nearest_neighbours_A": "1 Si at 2.28, 2 Si at 2.29, 1 Si at 2.32, 1 Si at 2.35, 1 Si at 2.42", "height_over_the_clean_slab's_outermost_atom_A": -4.8, "most_displaced_atom_of_the_slab": "Si, by 0.08 Å", "adatom's_Bader_charge_e": -0.28, "adatom's_Hirshfeld_moment_muB": 0.0, "highest_filled_and_lowest_empty_level_at_the_sampled_k_points_from_the_vacuum_eV": {"r²SCAN+rVV10": [-4.94, -3.62]}, "atoms_around_the_adatom_A": "Ni 0.00 0.00 0.00; Si 1.88 -0.83 0.99; Si -0.88 -0.85 -1.93; Si -0.93 1.96 0.72; Si 0.46 -2.23 -0.43; Si 0.39 0.59 2.24; Si -2.28 0.54 -0.61; Si 1.83 1.88 -1.88; Si 3.19 0.54 -0.45; Si 0.46 0.54 -3.26; Si 0.45 3.28 -0.62; Si -1.42 -0.32 3.44; Si -3.63 -0.82 0.70; Si -0.91 -3.55 0.96; Si -2.34 -2.10 2.19"}, "other site 2, beneath the surface": {"energy_over_the_lowest_site_eV": 0.398, "place": "beneath the surface", "nearest_neighbours_A": "1 Si at 2.19, 2 Si at 2.20, 1 Si at 2.39, 1 Si at 2.42, 2 Si at 2.52", "height_over_the_clean_slab's_outermost_atom_A": -2.99, "most_displaced_atom_of_the_slab": "Si, by 0.25 Å", "adatom's_Bader_charge_e": -0.52, "adatom's_Hirshfeld_moment_muB": 0.0, "highest_filled_and_lowest_empty_level_at_the_sampled_k_points_from_the_vacuum_eV": {"r²SCAN+rVV10": [-4.8, -3.56]}, "atoms_around_the_adatom_A": "Ni 0.00 0.00 0.00; Si -1.31 -1.31 -1.17; Si 1.21 -0.82 1.64; Si -0.82 1.21 1.64; Si 1.52 1.52 -1.03; Si 0.12 0.13 -2.41; Si 0.11 -2.48 0.39; Si -2.49 0.12 0.39; Si 2.89 0.25 0.44; Si 0.24 2.90 0.44; H 1.22 -0.95 3.12; H -0.96 1.23 3.12; Si -1.69 -3.38 1.61; Si -3.39 -1.69 1.61; Si 1.54 -1.22 -3.69; Si -1.22 1.54 -3.69"}, "rearranged structure": {"energy_over_the_lowest_site_eV": -0.045, "place": "beneath the surface", "nearest_neighbours_A": "2 Si at 2.30, 2 Si at 2.33, 2 Si at 2.38", "height_over_the_clean_slab's_outermost_atom_A": -3.09, "most_displaced_atom_of_the_slab": "H, by 0.10 Å", "adatom's_Bader_charge_e": -0.25, "adatom's_Hirshfeld_moment_muB": 0.0, "highest_filled_and_lowest_empty_level_at_the_sampled_k_points_from_the_vacuum_eV": {"r²SCAN+rVV10": [-4.85, -3.59]}, "atoms_around_the_adatom_A": "Ni 0.00 0.00 0.00; Si 0.64 2.16 0.46; Si -2.16 -0.64 0.46; Si 2.10 0.67 -0.76; Si -0.67 -2.10 -0.76; Si -1.18 1.18 1.69; Si 0.67 -0.67 -2.18; H -0.82 0.82 3.09; Si -0.67 3.41 -1.03; Si 3.51 -0.77 0.49; Si 0.77 -3.51 0.49; Si -3.41 0.67 -1.03; Si -2.03 2.03 -2.33; Si -0.66 0.66 -3.62; Si 2.55 -2.55 1.69"}, "structure with a surface bond to H opened": {"found": "Apart from the search, by a relaxation that began with the atom inside such a bond. Here one Si–H bond has gone from 1.49 to 3.47 Å, with that H 1.51 Å from the adatom.", "nearest_neighbours_A": "1 H at 1.51, 1 Si at 2.29", "height_over_the_clean_slab's_outermost_atom_A": 0.69, "most_displaced_atom_of_the_slab": "H, by 2.09 Å, with its neighbours 1 Ni at 1.51 Å", "adatom's_Hirshfeld_moment_muB": 1.6, "atoms_around_the_adatom_A": "Ni 0.00 0.00 0.00; H 0.71 0.58 1.20; Si 0.78 -0.60 -2.06; Si -0.99 -1.55 -3.32; H -2.55 2.72 -0.69; H -2.30 -2.94 -0.70; Si 1.72 1.16 -3.31; Si 2.49 -2.31 -2.08; H 2.88 -2.70 -0.69; H 3.12 2.47 -0.69"}}, "in_the_other_searches": {"rev-vdW-DF2": {"lowest site": {"nearest_neighbours_A": "2 Si at 2.20, 1 Si at 2.30, 4 Si at 2.34", "size_of_the_adatom's_moment_muB": 0.0}, "saddle of the easiest hop": {"nearest_neighbours_A": "2 Si at 2.17, 1 Si at 2.19, 2 Si at 2.28", "size_of_the_adatom's_moment_muB": 0.0}}}, "clean_surface": {"band_edges_on_a_Γ_centred_2x2_mesh_from_the_vacuum_eV": {"r²SCAN+rVV10": [-5.19, -3.77], "HSE06+D3(BJ)": [-5.43, -3.59]}, "the_same_at_the_k_points_of_the_adatom's_runs,_which_can_miss_the_edges": {"r²SCAN+rVV10": [-5.24, -3.56], "HSE06+D3(BJ)": [-5.49, -3.37]}}, "free_atom": {"moment_muB": {"r²SCAN+rVV10": 2.0, "rev-vdW-DF2": 2.0, "PBEsol": 2.0, "HSE06+D3(BJ)": 2.0}}, "notes_on_the_results": {"doubts": ["The search's lowest site opens no bond of the surface's caps. A separate start, with the atom inside one of the surface's bonds to H, ended with one Si–H bond open, 2.68 eV higher in r²SCAN+rVV10. That is only a local minimum, and other such structures, which can be far lower, weren't sought.", "The search met a structure in which the atom has gone beneath the surface, or displaced or reacted with its atoms, and which is 0.04 eV lower in r²SCAN+rVV10 and 0.12 eV lower in rev-vdW-DF2. So any barriers are those of a metastable adatom, and the barrier to that structure, which wasn't calculated, may be lower.", "In r²SCAN+rVV10 and rev-vdW-DF2 a path between sites that is lower than the hop leads down into a rearranged structure, on the corrected potential. It wasn't counted as a hop, so the atom may well sink or react before it hops, and no rates are given.", "At the lowest site the atom lies within the top layers, with six or more of their atoms around it, so it is no ordinary adatom.", "The saddle of the hop lies beneath the surface.", "For the free atom, the program warned in rev-vdW-DF2 that it couldn't confirm the electronic state as the lowest."]}, "run_times": ["r²SCAN+rVV10 relaxation of a clean slab (80 atoms): 49 s on 16 vCPUs (AMD EPYC).", "search for sites and paths on the learned potential PET-OMat-S v1.0.0 (81 atoms): 641 s on 8 vCPUs (AMD EPYC).", "r²SCAN+rVV10 single points that steer the search in the DFT code, 20 runs (81 atoms): 49 to 236 s each on 16 vCPUs (AMD EPYC, Intel Xeon, Intel Xeon 6975P-C, Intel Xeon Platinum 8488C).", "search for sites and paths on the learned potential PET-OMAD-S v1.0.0, corrected to the DFT points so far, 10 runs (81 atoms): 336 to 1,285 s each on 8 vCPUs (AMD EPYC, Intel Xeon).", "r²SCAN+rVV10 points that settle a minimum, and its search for lower states, in the DFT code, 4 runs (81 atoms): 126 to 288 s each on 16 vCPUs (AMD EPYC, Intel Xeon).", "r²SCAN+rVV10 points that settle a saddle, and its search for lower states, in the DFT code, 9 runs (81 atoms): 169 to 606 s each on 16 vCPUs (AMD EPYC, Intel Xeon, Intel Xeon 6975P-C).", "search for sites between the caps, on the learned potential PET-OMat-S v1.0.0 (81 atoms): 56 s on 16 vCPUs (AMD EPYC).", "search for sites between the caps, on the learned potential PET-MAD-S v1.6.0 (81 atoms): 65 s on 16 vCPUs (AMD EPYC).", "r²SCAN+rVV10 single point of a clean slab, with the search for lower states, in the DFT code (80 atoms): 44 s on 16 vCPUs (AMD EPYC).", "r²SCAN+rVV10 states of a free atom in the DFT code (1 atoms): 150 s on 8 vCPUs (AMD EPYC).", "r²SCAN+rVV10 single point of a clean slab, for its band edges, in the DFT code (80 atoms): 6 s on one H200.", "r²SCAN+rVV10 points that settle a minimum, and its search for lower states, in the DFT code (81 atoms): 49 s on one H100.", "rev-vdW-DF2 relaxation of a clean slab, 2 runs (80 atoms): 25 to 51 s each on 16 vCPUs (AMD EPYC).", "rev-vdW-DF2 points that settle a minimum, and its search for lower states, in the DFT code (81 atoms): 45 s on one H100.", "PBEsol relaxation of a clean slab, 2 runs (80 atoms): 16 to 35 s each on 16 vCPUs (AMD EPYC).", "PBEsol points that settle a minimum, and its search for lower states, in the DFT code (81 atoms): 48 s on one H100.", "r²SCAN+rVV10 single points for the adatom's vibrations in the DFT code, 2 runs (81 atoms): 59 to 210 s each on 16 vCPUs (AMD EPYC, Intel Xeon).", "rev-vdW-DF2 single point of a clean slab, with the search for lower states, in the DFT code (80 atoms): 38 s on 16 vCPUs (AMD EPYC).", "rev-vdW-DF2 states of a free atom in the DFT code (1 atoms): 324 s on 8 vCPUs (AMD EPYC).", "rev-vdW-DF2 points that settle a minimum, and its search for lower states, in the DFT code, 4 runs (81 atoms): 62 to 406 s each on 16 vCPUs (AMD EPYC, Intel Xeon).", "rev-vdW-DF2 points that settle a saddle, and its search for lower states, in the DFT code, 3 runs (81 atoms): 128 to 221 s each on 16 vCPUs (AMD EPYC).", "rev-vdW-DF2 single points that steer the search in the DFT code, 11 runs (81 atoms): 40 to 192 s each on 16 vCPUs (AMD EPYC, AMD EPYC 9755, Intel Xeon, Intel Xeon 6975P-C).", "search for sites and paths on the learned potential PET-OMAD-S v1.0.0, corrected to the DFT points so far (81 atoms): 456 s on 16 vCPUs (Intel Xeon).", "PBEsol single point of a clean slab, with the search for lower states, in the DFT code (80 atoms): 31 s on 16 vCPUs (AMD EPYC).", "PBEsol states of a free atom in the DFT code (1 atoms): 27 s on 8 vCPUs (AMD EPYC).", "PBEsol points that settle a minimum, and its search for lower states, in the DFT code, 2 runs (81 atoms): 167 to 198 s each on 16 vCPUs (Intel Xeon).", "PBEsol points that settle a saddle, and its search for lower states, in the DFT code (81 atoms): 85 s on 16 vCPUs (AMD EPYC).", "HSE06+D3(BJ) single point of a clean slab, with the search for lower states, in the DFT code (80 atoms): 23 s on one H200.", "HSE06+D3(BJ) states of a free atom in the DFT code (1 atoms): 253 s on 8 vCPUs (AMD EPYC).", "HSE06+D3(BJ) single point of a clean slab, for its band edges, in the DFT code (80 atoms): 9 s on one H200.", "HSE06+D3(BJ) single points, with the search for lower states, in the DFT code (81 atoms): 41 s on one H100."]}